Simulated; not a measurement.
{"formula": "NaSn(C2O4)F·H2O", "space_group": "P-1", "property": "band gap under pressure", "method": {"name": "r²SCAN+rVV10, from cells of slightly less and more volume with the shape and atoms relaxed, at 0 K", "program": "dft", "known_error": "In our tests of r²SCAN on nine mostly stiff crystals without moments, the gap's dE/d ln V was on average 1.0 eV from the measured one and its dE/dP 7 meV per GPa, though a soft crystal's error per GPa can be many times that."}, "notes": ["The slopes leave out spin–orbit coupling, which can change them.", "The remaining notes are on the crystal's structure and ground state.", "The gap in r²SCAN+rVV10 is typically 20 to 30% too narrow, by our tests."], "caution": "Some of these results are doubtful; see the notes after them.", "values": {"gap_slope_with_pressure_meV_per_GPa": -14.8, "gap_slope_with_log_volume_eV": 0.27, "least_direct_gap_slope_with_log_volume_eV": 1.56, "hydrostatic_bulk_modulus_GPa": 18.3}, "structure": {"cell": {"a": 5.938, "b": 6.937, "c": 8.147, "alpha": 109.72, "beta": 108.01, "gamma": 97.42}, "sites": [["Na", "2i", 0.0843, 0.2576, 0.4847], ["Sn", "2i", 0.0822, 0.239, 0.9572], ["H", "2i", 0.3021, 0.7051, 0.8094], ["H", "2i", 0.369, 0.683, 0.633], ["C", "2i", 0.3711, 0.7765, 0.3585], ["C", "2i", 0.4756, 0.8154, 0.2168], ["O", "2i", 0.1432, 0.7642, 0.3197], ["O", "2i", 0.2492, 0.6235, 0.675], ["O", "2i", 0.2979, 0.1522, 0.7388], ["O", "2i", 0.322, 0.8082, 0.066], ["O", "2i", 0.4876, 0.2396, 0.5021], ["F", "2i", 0.0336, 0.0846, 0.1766]], "relaxed_in": "r²SCAN+rVV10", "starting_structure": "a measured one from the Crystallography Open Database"}, "ground_state": {"method": "r²SCAN+rVV10", "program": "dft", "energy_above_hull_meV_per_atom": 109, "band_gap_eV": 3.01, "band_gap_with_spin_orbit_eV": 3.01, "magnetic_order": "none"}, "notes_on_the_results": {"notes": ["With 2% less and more volume (steps of 0.02 in ln V), and the shape and atoms relaxed, the pressure changes by +0.39 and −0.34 GPa, which is a bulk modulus of 18.3 GPa. Each 1% of volume changes a by 0.18%, b by 0.63% and c by −0.04%, and the angles too.", "The r²SCAN+rVV10 gap changes by −4 meV when squeezed and by +7 meV when stretched, so dE/d ln V is 0.27 eV and dE/dP is −14.8 meV per GPa.", "The least direct gap changes by −29 meV when squeezed and by +33 meV when stretched, so its dE/d ln V is 1.56 eV and its dE/dP is −85.2 meV per GPa.", "A slope of under 1 eV in the volume is within the method's error, so even its sign is unsure.", "The remaining notes are on the crystal's structure and ground state.", "Its volume ends 6% smaller than in the measured structure from which it began."]}, "run_times": {"this_property": ["r²SCAN+rVV10 relaxation in a fixed cell, 9 runs (24 atoms, 175 k-points): from 20 s (1 step) to 59 s (8 steps) on 16 vCPUs (AMD EPYC), summing to 7.0 min.", "r²SCAN+rVV10 single point with band energies, 3 runs (24 atoms, 36 k-points, bands at 70 k-points): 10 to 11 s each on 16 vCPUs (AMD EPYC), summing to 31 s.", "Together these used 2.0 vCPU-hours."]}}